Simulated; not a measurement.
{"formula": "C13H11AgClN3", "space_group": "P-1", "property": "spin–orbit splittings at the band edges", "method": {"name": "r²SCAN with spin–orbit coupling", "program": "dft", "known_error": "In our tests on 11 semiconductors with no atom heavier than tellurium, r²SCAN's split-off energies were typically 5% under the measured ones (in Carrier and Wei, arXiv:cond-mat/0403409), while its gaps are usually too narrow, and its spin splittings have had only one test against measurement (Sakano et al., arXiv:1205.3005)."}, "notes": ["The bands, and so the gap, were made self-consistent with spin–orbit coupling, with no atom moved.", "The crystal has an inversion, which with time reversal keeps every level twofold, so no band's spins are split.", "Coordinates of k are in the reciprocal axes of the conventional cell.", "The remaining notes are on the crystal's structure and ground state.", "r²SCAN+rVV10 puts Cu's and Ag's filled d levels too high, so such a compound's gap is typically 0.6 to 1.1 eV too narrow, and can close."], "caution": "The crystal's structure or ground state is in some doubt; see the notes after the results.", "values": {"r²SCAN_gap_without_the_coupling_eV": 2.43, "r²SCAN_gap_with_the_coupling_eV": 2.43, "valence_top_at": "zone-boundary point k = (0.5, 0, 0)", "conduction_bottom_at": "Γ", "valence_spin_splitting_meV": 0, "valence_spin_splitting_coefficient_α_eV_Å": 0, "conduction_spin_splitting_meV": 0, "conduction_spin_splitting_coefficient_α_eV_Å": 0}, "structure": {"cell": {"a": 7.319, "b": 8.739, "c": 9.908, "alpha": 80.03, "beta": 72.56, "gamma": 86.67}, "sites": [["Ag", "2i", 0.1154, 0.1346, 0.099], ["C", "2i", 0.0057, 0.7478, 0.4772], ["C", "2i", 0.0985, 0.2063, 0.2911], ["C", "2i", 0.1412, 0.7612, 0.3398], ["C", "2i", 0.1733, 0.3163, 0.4627], ["C", "2i", 0.2173, 0.8899, 0.5588], ["C", "2i", 0.2385, 0.6157, 0.9737], ["C", "2i", 0.2872, 0.3937, 0.5319], ["C", "2i", 0.3076, 0.8382, 0.3145], ["C", "2i", 0.3354, 0.7539, 0.9533], ["C", "2i", 0.3449, 0.9031, 0.4263], ["C", "2i", 0.3241, 0.5038, 0.8905], ["C", "2i", 0.4151, 0.323, 0.2219], ["C", "2i", 0.4981, 0.4657, 0.2098], ["N", "2i", 0.0471, 0.8134, 0.5848], ["N", "2i", 0.2319, 0.2853, 0.3229], ["N", "2i", 0.5059, 0.7853, 0.8568], ["H", "2i", 0.1066, 0.7126, 0.2573], ["H", "2i", 0.0996, 0.5969, 0.0533], ["H", "2i", 0.231, 0.3603, 0.6478], ["H", "2i", 0.2722, 0.8453, 0.0146], ["H", "2i", 0.2326, 0.9371, 0.6491], ["H", "2i", 0.2825, 0.5204, 0.5054], ["H", "2i", 0.2566, 0.3926, 0.9036], ["H", "2i", 0.4251, 0.5519, 0.2735], ["H", "2i", 0.4145, 0.8529, 0.2104], ["H", "2i", 0.4371, 0.3569, 0.5006], ["H", "2i", 0.4776, 0.9643, 0.4034], ["Cl", "2i", 0.1717, 0.1176, 0.8517]], "relaxed_in": "r²SCAN+rVV10", "starting_structure": "a measured one from the Crystallography Open Database"}, "ground_state": {"method": "r²SCAN+rVV10", "program": "dft", "energy_above_hull_meV_per_atom": 255, "magnetic_order": "none"}, "notes_on_the_results": {"notes": ["Without the coupling, neither edge is a threefold level that lies clear of the other bands, so no split-off energy is given.", "The remaining notes are on the crystal's structure and ground state.", "The crystal's relaxation moved far from the starting structure.", "Its volume ends 6% smaller than in the measured structure from which it began. The calculation leaves out thermal and zero-point expansion."]}, "run_times": {"this_property": ["r²SCAN single point, 2 runs (58 atoms): 5 s (18 k-points) and 15 s (75 k-points) on 16 vCPUs (AMD EPYC).", "r²SCAN single point with band energies, 3 runs (58 atoms, 18 k-points): from 8 s (bands at 15 k-points) to 20 s (bands at 37 k-points) on 16 vCPUs, summing to 45 s.", "r²SCAN+SOC single point with band energies (58 atoms, 18 k-points, with a search for the band edges over many further k-points): 36 s on 16 vCPUs (Intel Xeon).", "Together these used 27 vCPU-minutes."]}}